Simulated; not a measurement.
{"formula": "LaRhSi", "space_group": "P2_13", "property": "Bader charges", "method": {"name": "r²SCAN, with Bader's analysis of the density", "program": "our DFT code", "known_error": "In our tests on over 100 crystals, our DFT code's and VASP's mean charges of an element differed by 0.01 e in the median, and by about 0.3 e at most, in perchlorates, where our DFT code's match a calculation with all the electrons."}, "notes": ["A Bader charge is not an oxidation state: in a salt it's usually smaller, and in an alloy it also counts how the atoms share the space.", "Our own script averages the atoms' charges, and gives any maximum of the density on a bond between two like atoms of a non-metal or metalloid to those atoms.", "Electrons between the atoms, as in an electride, count as an atom's unless the density has a maximum there."], "structure": {"cell": {"a": 6.392}, "sites": [["La", "4a", 0.1113, 0.1113, 0.1113], ["Rh", "4a", 0.8281, 0.8281, 0.8281], ["Si", "4a", 0.4099, 0.4099, 0.4099]], "relaxed_in": "r²SCAN", "starting_structure": "a calculated one from the Materials Project"}, "values": {"mean_charges_e": {"La": 1.52, "Rh": -1.71, "Si": 0.19}, "mean_basin_volumes_Å3": {"La": 22.7, "Rh": 25.0, "Si": 17.6}}, "ground_state": {"method": "r²SCAN", "program": "our DFT code", "energy_above_hull_meV_per_atom": 0, "magnetic_order": "none"}, "run_times": {"this_property": ["Our DFT code, r²SCAN single point with Bader charges (12 atoms, 432 k-points): 21 s on 4 vCPUs (AMD EPYC)."]}}